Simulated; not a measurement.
{"formula": "V2Si2O7", "space_group": "P-1", "property": "effective masses", "method": {"name": "r²SCAN+U without spin–orbit coupling or phonons, as the bare bands' conductivity masses, averaged over each edge's carriers at 300 K", "program": "The DFT code and BoltzTraP2 26.3.1"}, "notes": ["A carrier's mass is the harmonic mean over directions.", "The distance to the next band is the least at one k-point, among the states within 0.1 eV of the edge.", "The moments are held in their order, which a real crystal may have lost at 300 K. Another order, even of nearly the same energy, can halve or double a heavy mass.", "Values are capped at 50 mₑ. A heavier mass is only rough, and the interpolation's noise can make it far too light.", "These masses can depend strongly on the U, and with the same U two codes differed by a quarter in one of our tests. Real carriers in such a crystal may hop as small polarons, which are left out.", "The remaining notes are on the crystal's structure and ground state.", "In our tests on oxides, the gap in r²SCAN with a U missed measured ones by 0.5 eV on average, and was about as often too wide as too narrow.", "r²SCAN+U can choose the wrong magnetic order, or give one to a crystal that really has none."], "caution": "Some of these results are doubtful; see the notes after them.", "values": {"electron_mass_mₑ": 26, "electron_masses_by_direction_mₑ": {"at 38° from the normal to the bc plane": 11, "at 36° from b": "over 50", "at 3° from the normal to the ab plane": "over 50"}, "electron_density_of_states_mass_mₑ": 17, "effective_density_of_conduction_states_at_300_K_per_cm3": 1.7e+21, "distance_to_the_next_conduction_band_of_its_spin_eV": 0.04, "hole_mass_mₑ": 8.7, "hole_masses_by_direction_mₑ": {"at 8° from b": 5.2, "at 10° from the normal to the bc plane": 7.5, "at 4° from the normal to the ab plane": "over 50"}, "hole_density_of_states_mass_mₑ": 7.0, "effective_density_of_valence_states_at_300_K_per_cm3": 4.6e+20, "distance_to_the_next_valence_band_of_its_spin_eV": 0.17}, "structure": {"cell": {"a": 4.639, "b": 5.111, "c": 5.321, "alpha": 105.66, "beta": 96.43, "gamma": 97.99}, "sites": [["V", "2i", 0.4905, 0.3237, 0.6915], ["Si", "2i", 0.095, 0.7725, 0.7707], ["O", "1a", 0, 0, 0], ["O", "2i", 0.2252, 0.4027, 0.3923], ["O", "2i", 0.2888, 0.9321, 0.6032], ["O", "2i", 0.29, 0.592, 0.9131]], "relaxed_in": "r²SCAN+U (U = 1 eV on V)", "starting_structure": "a calculated one from the Alexandria database"}, "ground_state": {"method": "r²SCAN+U", "program": "dft", "energy_above_hull_meV_per_atom": 44, "magnetic_order": "antiferromagnetic"}, "notes_on_the_results": {"notes": ["Electrons: 10.6 mₑ at 38° from the normal to the bc plane, 56 at 36° from b and 200 at 3° from the normal to the ab plane, with a harmonic mean of 25.6. Their density-of-states mass, with all bands and valleys, is 16.9 mₑ. At the edge's own wavevector, the next band of its spin lies 0.09 eV higher. Among the states within 0.1 eV of the edge, that vertical distance falls to about 0.04 eV.", "Holes: 5.21 mₑ at 8° from b, 7.45 at 10° from the normal to the bc plane and 52 at 4° from the normal to the ab plane, with a harmonic mean of 8.69. Their density-of-states mass, with all bands and valleys, is 7.00 mₑ. At the edge's own wavevector, the next band of its spin lies 0.33 eV lower. Among the states within 0.1 eV of the edge, that vertical distance falls to about 0.17 eV.", "The gap of these bands, 1.67 eV, is well under HSE06's, 3.24, but HSE06 can overstate the gaps of such compounds, so either may be the nearer.", "The magnetic cell is twice as large as the crystal's primitive cell. That folds the bands, so the next band can be the same one, brought from another wavevector.", "The remaining notes are on the crystal's structure and ground state.", "Learned potentials relaxed some other structures of this formula and put them higher, and DFT didn't calculate them, so one may still be lower."], "on_the_method": {"known_error": "We have no test on magnets or on bands as narrow as its electrons' and holes', whose masses depend strongly on the functional and the U, and whose real carriers often hop as small polarons."}}, "run_times": {"this_property": ["r²SCAN+U single point with band energies, 4 runs (22 atoms, 168 k-points, spin-polarised): from 46 s (bands at 320 k-points) to 84 s (bands at 294 k-points) on 16 vCPUs, summing to 4.1 min.", "BoltzTraP2, band interpolation and Boltzmann transport (22 atoms, 12 bands, 376 irreducible k-points): 5 s on 4 vCPUs (Intel Xeon).", "Together these used 66 vCPU-minutes."]}}